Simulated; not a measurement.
{"formula": "CaMnFeGe2", "space_group": "I-4m2", "property": "electric field gradients and quadrupole couplings", "method": {"name": "r²SCAN", "program": "dft", "known_error": "In our tests on 74 crystals, none a known magnet or with a U, 83 quadrupole couplings lay typically 10% from the measured ones, but small ones can be far off, and in four salts with nearly degenerate d orbitals Fe's Mössbauer splittings were mostly 1.6 to 3 times too large."}, "notes": ["The gradients are for atoms at rest. Vzz is the tensor's principal value of largest size. A coupling is the size of eQVzz/h, for the isotope's tabulated quadrupole moment Q (Stone, IAEA, INDC(NDS)-0833, 2021).", "The gradients are those of the magnetic state, whose order, uneven filling of the orbitals or slight distortion can give a site a gradient or an asymmetry that the structure's symmetry forbids. Where it makes a site's atoms differ, the largest is given. An NQR line leaves out the hyperfine field of that order, which would split it.", "The remaining notes are on the crystal's structure and ground state.", "r²SCAN puts the magnetic metals Cr, Fe and Co too low in energy beside many of their compounds, so one that has been made can seem unstable, most of all where that element is among its competing phases.", "r²SCAN can give a metal moments that are too large, or that the real one lacks, and can choose the wrong order."], "caution": "Some of these results are doubtful; see the notes after them.", "values": {"sites": {"Ca": {"Vzz_1e21_V_per_m2": -0.92, "asymmetry": 0.0, "isotope": "43Ca", "quadrupole_coupling_size_MHz": 0.904, "highest_NQR_line_MHz": 0.194}, "Mn": {"Vzz_1e21_V_per_m2": 0.71, "asymmetry": 0.0, "Vzz_axis": "along c", "isotope": "55Mn", "quadrupole_coupling_size_MHz": 5.66, "highest_NQR_line_MHz": 1.7}, "Fe": {"Vzz_1e21_V_per_m2": -3.31, "asymmetry": 0.0}, "Ge": {"Vzz_1e21_V_per_m2": 8.03, "asymmetry": 0.17, "isotope": "73Ge", "quadrupole_coupling_size_MHz": 38.1, "highest_NQR_line_MHz": 6.33}}}, "structure": {"cell": {"a": 4.061, "c": 10.906}, "sites": [["Ca", "2a", 0, 0, 0], ["Mn", "2c", 0, 0.5, 0.25], ["Fe", "2d", 0, 0.5, 0.75], ["Ge", "4e", 0, 0, 0.3799]], "relaxed_in": "r²SCAN", "starting_structure": "a calculated one from the Materials Project"}, "ground_state": {"method": "r²SCAN", "program": "dft", "energy_above_hull_meV_per_atom": 54, "magnetic_order": "antiferromagnetic"}, "notes_on_the_results": {"notes": ["By Löwdin's projections, Mn's d orbitals hold 5.63 electrons, and dxy + dx²−y² − (dxz + dyz)/2 − dz² is −0.02, with z along the axis of Vzz. These counts move charge from anions to cations, so they compare only between sites with like neighbours, and to about 0.03 electron. A positive imbalance makes Vzz more positive, but uneven p orbitals, which aren't counted, often outweigh it.", "At Ca, Fe and Ge, a coarser mesh of k-points may change the gradient by up to a quarter, or by 0.04 × 10²¹ V/m² where it is small."]}, "run_times": {"this_property": ["r²SCAN single point with electric field gradients, 2 runs (10 atoms, spin-polarised): 34 s (968 k-points) and 75 s (2,250 k-points) on 16 vCPUs (AMD EPYC).", "r²SCAN single point (10 atoms, 486 k-points, spin-polarised): 84 s on 4 vCPUs (AMD EPYC).", "Together these used 35 vCPU-minutes."]}}